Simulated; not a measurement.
{"formula": "AgBiAuSe3", "space_group": "P2_1/m", "property": "electric field gradients and quadrupole couplings", "method": {"name": "r²SCAN+rVV10", "program": "dft", "known_error": "These runs use's own PAW data, which differ from the ground state's."}, "notes": ["Spin–orbit coupling is left out, which can move the gradients at and beside Bi and Au. In our tests it moved some heavy elements' by next to nothing, and Bi's in Bi₂Se₃ by over half."], "caution": "Some of these results are doubtful; see the notes after them.", "values": {"sites": {"Ag": {"Vzz_1e21_V_per_m2": -4.36, "asymmetry": 0.29}, "Bi": {"Vzz_1e21_V_per_m2": -10.8, "asymmetry": 0.06, "Vzz_axis": "at 22° to its shortest bond (to Se)", "isotope": "209Bi", "quadrupole_coupling_size_MHz": 110, "highest_NQR_line_MHz": 18.4}, "Au": {"Vzz_1e21_V_per_m2": -28.3, "asymmetry": 0.75, "isotope": "197Au", "quadrupole_coupling_size_MHz": 375, "highest_NQR_line_MHz": 204}, "Se1": {"Vzz_1e21_V_per_m2": -8.36, "asymmetry": 0.46}, "Se2": {"Vzz_1e21_V_per_m2": -18.7, "asymmetry": 0.33}, "Se3": {"Vzz_1e21_V_per_m2": 7.35, "asymmetry": 0.08}}}, "structure": {"cell": {"a": 8.04, "b": 4.117, "c": 9.01, "beta": 101.61}, "sites": [["Ag", "2e", 0.159, 0.25, 0.1626], ["Bi", "2e", 0.6713, 0.25, 0.1746], ["Au", "2e", 0.6112, 0.25, 0.5122], ["Se", "2e", 0.0891, 0.25, 0.8624], ["Se", "2e", 0.2085, 0.25, 0.459], ["Se", "2e", 0.6008, 0.25, 0.8614]], "relaxed_in": "r²SCAN+rVV10", "starting_structure": "a calculated one from the Alexandria database"}, "ground_state": {"method": "r²SCAN+rVV10", "program": "dft", "energy_above_hull_meV_per_atom": 85, "magnetic_order": "none"}, "notes_on_the_results": {"notes": ["The gradients are for atoms at rest. Vzz is the tensor's principal value of largest size. A coupling is the size of eQVzz/h, for the isotope's tabulated quadrupole moment Q (Stone, IAEA, INDC(NDS)-0833, 2021, and for Bi arXiv:2503.19488). A site's number counts its element's sites in the structure's order.", "By Löwdin's projections in the DFT code, Bi's p orbital along the axis of Vzz holds 0.85 electrons, and the two across it 0.79 each on average. These counts move charge from anions to cations, so they compare only between sites with like neighbours, and to about 0.03 electron. In our tests an imbalance of under 0.2 electron followed the gradient poorly.", "The gradient at Au is less sure than the known error says. Those of linear gold(I) were 11 to 38% too small, and those of square-planar gold(III) up to 1.9 mm/s off, most of all where the measured one is near zero.", "At Ag, Au, Se1, Se2 and Se3, a coarser mesh of k-points may change the gradient by up to a quarter, or by 0.04 × 10²¹ V/m² where it is small."]}, "run_times": {"this_property": ["r²SCAN+rVV10 single point with electric field gradients (12 atoms, 616 k-points): 26 s on 16 vCPUs (Intel Xeon).", "r²SCAN+rVV10 single point with electric field gradients on a coarser k-mesh as a check (12 atoms, 288 k-points): 79 s on 4 vCPUs (Intel Xeon).", "r²SCAN+rVV10 single point (12 atoms, 288 k-points): 44 s on 16 vCPUs (Intel Xeon).", "Together these used 24 vCPU-minutes."]}}